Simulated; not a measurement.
{"formula": "ZrPd", "space_group": "Pm-3m", "property": "surface energy and work function", "of": {"face": "(1 0 0)", "termination": "half a plane of Pd, with Zr at 1.67 Å beneath it as cut"}, "method": {"name": "r²SCAN on a slab", "program": "dft", "known_error": "In our r²SCAN tests, work functions were 0.2 eV too low on average and up to 0.7 (37 faces of 16 crystals), and five elements' mean surface energies within 21% of measurement; compounds' are untested."}, "notes": ["The surface stress is rough: in our test on one face of a metal, it went from 0.8 to 1.9 N/m with the mesh and the thickness.", "The cut leaves half of one plane on each side, and a face that ends in a whole plane can have very different values.", "The cut breaks 35.9 Zr–Pd (2.89 Å), 26.9 Pd–Pd (3.34 Å) and 9.0 Zr–Zr (3.34 Å) bonds per nm², for the two new faces together.", "The slab is bare and stoichiometric. A learned potential (PET-OMat) chose its cut and starting positions, from which r²SCAN relaxed it, with its middle held. A reconstruction may have been missed, and no other thickness was tried.", "The remaining notes are on the crystal's structure and ground state.", "A real form can lie above another if it is made at high pressure or temperature. DFT can also misrank two forms, as r²SCAN puts rutile above anatase, and hcp Co above bcc."], "values": {"surface_energy_J_per_m2": 1.68, "work_function_eV": 4.34, "tensile_surface_stress_averaged_over_directions_N_per_m": 1.3, "outer_atoms_move_out_from_slab_middle_A": {"Pd": -0.23}}, "structure": {"cell": {"a": 3.338}, "sites": [["Zr", "1a", 0, 0, 0], ["Pd", "1b", 0.5, 0.5, 0.5]], "relaxed_in": "r²SCAN", "starting_structure": "a calculated one from the Materials Project", "slab": {"atoms": 20, "thickness_A": 16.7, "surface_cell": {"a": 4.72, "b": 4.72, "gamma": 90.0}}}, "ground_state": {"method": "r²SCAN", "program": "dft", "energy_above_hull_meV_per_atom": 103, "magnetic_order": "none"}, "notes_on_the_results": {"notes": ["Another cut of this face gives 1.83 J/m², as the mean of its two sides.", "The remaining notes are on the crystal's structure and ground state.", "The crystal lies 103 meV per atom above another structure of this formula, one from the Materials Project in space group Cmcm."]}, "run_times": {"this_property": ["The learned potential PET-OMat, first guess at the structure, which DFT may not use (2 atoms): 11 s on 4 vCPUs (AMD EPYC).", "The learned potential PET-OMat, screening and relaxations of candidate slabs, 3 runs (at most 112 atoms): from 24 s (1 face) to 88 s (7 faces) on 16 vCPUs (AMD EPYC), summing to 2.4 min.", "r²SCAN relaxation in a fixed cell, 2 runs (cell with vacuum): 60 s (14 atoms, 88 k-points, 5 steps) and 94 s (16 atoms, 64 k-points, 6 steps) on 4 vCPUs (Intel Xeon).", "r²SCAN single point, 4 runs: from 12 s (2 atoms, 4,896 k-points) to 69 s (14 atoms, 204 k-points, cell with vacuum) on 4 vCPUs, summing to 2.4 min.", "r²SCAN relaxation in a fixed cell, 3 runs (cell with vacuum): from 14 s (10 atoms, 121 k-points, 6 steps) to 46 s (32 atoms, 40 k-points, 5 steps) on 16 vCPUs (AMD EPYC), summing to 80 s.", "r²SCAN single point, 4 runs: from 11 s (2 atoms, 5,780 k-points) to 52 s (4 atoms, 2,856 k-points) on 4 vCPUs (AMD EPYC), summing to 1.8 min.", "r²SCAN single point, 2 runs (cell with vacuum): 19 s (20 atoms, 144 k-points) and 51 s (32 atoms, 84 k-points) on 16 vCPUs (AMD EPYC).", "Together these used 1.8 vCPU-hours.", "These runs were for 5 cuts of its faces together."]}}